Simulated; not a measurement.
{"material": "PtGe₂ on GaAs(110)", "family": "semiconductors under one contact", "design": {"semiconductor": "GaAs", "face": "(110)", "contact": "PtGe2"}, "name": "PtGe₂ on GaAs(110)", "semiconductor": "GaAs", "semiconductor_face": "(110)", "contact": "PtGe2", "contact_structure": "CaCl₂ type", "contact_space_group": "Pnnm", "spin": "none, so any magnetic order is left out", "terminating_element": null, "segregated_element": null, "method": "Periodic cells of alternating semiconductor and contact, each with two interfaces and its own orientation of the contact, which takes the strain. The learned potential PET-MAD chose each cell's endings and arrangement. Our DFT code then relaxed all but the semiconductor's middle in r²SCAN (PAW, 480 eV). A barrier joins r²SCAN's Fermi level to the bulk's HSE06 band edges through the electrostatic potential in that middle, with spin–orbit coupling in the valence edge. It and the interface energy are means of the cell's two interfaces. The interface energy is against the bulk semiconductor and the strained contact, whose strain energy is the learned potential's, at the chemical potentials given, which are in the middle of any range that is left free, and against the pure element for any added atoms. That with no reservoir has each cell at the potentials that favour it least, of those that the two crystals allow. A relaxation has settled once its forces are under 0.12 eV/Å and the next step promises under 0.03 eV, or once they are under 0.35 eV/Å and two steps have gained under 0.03 eV.", "check_against_measurements": {"summary": "The calculated electron barriers were compared with 84 published values, for cleanly laid metals and a few silicides on 16 semiconductors, and their difference between two semiconductors under one contact was 0.42 eV off (root mean square), or 0.38 eV without two partly finished cases. Diamond, SiC, GaN and ZnO were then set aside, as their barriers had been 0.6 to 1.2 eV off in separate checks of changing the contact, and on the other eleven it was 0.30 eV off, against 0.58 eV for predicting none, with barriers that were 0.16 eV too low on average, and nearly 0.4 eV on ZnS, ZnTe and CdTe. The difference between two contacts on one III–V crystal was worse than predicting none, and so was that between two nitrides or other such compounds on Si or Ge. On Ge, counting a later comparison, six of the seven contacts that were calculated under 0.35 eV measure 0.49 to 0.60. The ordered alloys, InAs, GaSb, AlSb, AlP, BP, BAs, BeTe, CdSe, the polar faces of CdS, compound contacts on any of these but Si and Ge, hole barriers, interface energies and the effect of changing the face are unchecked.", "properties": {"electron barrier": {"bar": "missed, with an error in a change of 0.42 eV, against a bar of 0.40 and 1.50 for predicting no change, once two partly finished cases are counted", "least_change_taken_as_resolved": "0.45 eV"}}, "failed": {"a barrier's change between two contacts on one III–V crystal": "an error in a change of 0.22 eV, against a bar of 0.40 and 0.17 for predicting no change", "a barrier's change between two nitrides or other such compounds on Si or Ge": "an error in a change of 0.36 eV, against a bar of 0.40 and 0.26 for predicting no change"}}, "notes": ["arsenic's chemical potential is against its layers as r²SCAN relaxed them, which lie much further apart than in grey arsenic", "every interface is clean and at 0 K; the search lets the outer 3 to 4 Å of each crystal mix, which for a reactive metal can take up most or all of the contact, as that may be only 11 Å thick", "the search is short and can miss the lowest arrangement, and the barriers have no image lowering or band bending", "the k-mesh is shifted to leave out the zone's centre, so states at a band's very edge aren't sampled; a negative barrier means that the Fermi level lies in the band, and its size is rough", "VASP supplied the band edges' small steps from the k-mesh to the true extrema, and the spin–orbit shift"], "caution": "Some of these results are doubtful; see the notes after them.", "electron_barrier_eV": 1.05, "hole_barrier_eV": 0.18, "hse06_band_gap_eV": 1.23, "interface_energy_J_per_m2": 0.65, "interface_energy_with_no_reservoir_J_per_m2": 0.83, "values_are": "means over the cells", "cells_without_a_result": 0, "barrier_standard_error_eV": 0.11, "barrier_standard_error_is": "from these cells' scatter", "chemical_potentials_against_the_elements_eV": {"Ga": -0.45, "As": -0.45, "Pt": -0.49, "Ge": -0.24}, "cells": [{"contact_face": "(010)", "contact_strains_percent": [1.3, -1.6], "area_angstrom2": 68.2, "formula": "As39Ga36Ge35Pt21", "electron_barrier_eV": 1.16, "hole_barrier_eV": 0.07, "interface_energy_J_per_m2": 0.67, "rough_electron_barriers_at_the_semiconductors_upper_and_lower_faces_from_the_field_in_its_middle_eV": [1.0, 1.31], "k_mesh": [6, 2, 1], "largest_force_eV_per_angstrom": 0.059, "relaxation_settled": true, "thickest_mixed_layer_angstrom": 0.0, "contact_atoms": 56, "contact_atoms_over_3.6_angstrom_from_the_semiconductors": 33, "structure_from_the_learned_potential": {"lattice_angstrom": [[0.0, 5.671, 0.0], [-12.029, 0.0, 0.0], [-0.514, -0.685, 39.723]], "species": ["Pt", "Pt", "Pt", "Pt", "Ge", "Ge", "Ge", "Ge", "Ge", "Ge", "Ge", "Ge", "Pt", "Pt", "Pt", "Pt", "As", "As", "As", "As", "As", "As", "Ga", "Ga", "Ga", "Ga", "Ga", "Ga", "As", "As", "As", "Ga", "As", "Ga", "As", "Ga", "As", "Ga", "As", "Ga", "As", "Ga", "As", "Ga", "As", "Ga", "As", "Ga", "As", "Ga", "As", "Ga", "As", "Ga", "As", "Ga", "As", "Ga", "As", "Ga", "As", "Ga", "As", "Ga", "As", "Ga", "As", "Ga", "As", "Ga", "As", "Ga", "As", "As", "As", "As", "Ga", "Ga", "Ga", "Ga", "Ga", "Ga", "As", "As", "As", "As", "As", "As", "Ga", "Ga", "Ga", "Pt", "Ge", "Ge", "Ge", "Pt", "Pt", "Pt", "Pt", "Ge", "Ge", "Ge", "Ge", "Ge", "Ge", "Ge", "Ge", "Pt", "Pt", "Pt", "Pt", "Ge", "Ge", "Ge", "Ge", "Ge", "Ge", "Ge", "Ge", "Pt", "Pt", "Pt", "Pt", "Ge", "Ge", "Ge", "Ge", "Ge", "Ge", "Ge", "Ge"], "cartesian_positions_angstrom": [[-2.438, 5.129, -15.761], [-5.563, 5.133, -15.752], [-11.501, 5.185, -15.67], [-8.548, 5.183, -15.649], [-4.0, 3.246, -15.154], [-0.988, 3.245, -14.892], [-7.018, 3.256, -14.873], [-10.026, 3.298, -14.804], [-2.559, 0.449, -13.504], [-5.442, 0.452, -13.495], [-11.531, 0.529, -13.364], [-8.51, 0.533, -13.346], [-4.0, 2.419, -12.89], [-1.199, 2.287, -12.59], [-6.807, 2.287, -12.58], [-10.032, 2.474, -12.42], [-3.999, 4.696, -12.076], [-11.821, 4.213, -11.882], [-8.226, 4.202, -11.875], [-1.889, 1.488, -10.179], [-6.125, 1.478, -10.177], [-10.023, 1.403, -10.077], [-4.004, 5.865, -9.944], [-11.996, 5.631, -9.856], [-8.054, 5.627, -9.855], [-6.022, 2.825, -8.086], [-1.995, 2.828, -8.086], [-10.024, 2.791, -8.049], [-4.009, 4.271, -8.047], [-12.016, 4.198, -7.931], [-8.03, 4.196, -7.929], [0.0, 0.0, -6.015], [-2.005, 1.418, -6.015], [-8.019, 0.0, -6.015], [-10.024, 1.418, -6.015], [-4.01, 0.0, -6.015], [-6.015, 1.418, -6.015], [-10.024, 2.835, -4.01], [0.0, 4.253, -4.01], [-6.015, 2.835, -4.01], [-8.019, 4.253, -4.01], [-2.005, 2.835, -4.01], [-4.01, 4.253, -4.01], [-8.019, 0.0, -2.005], [-10.024, 1.418, -2.005], [-4.01, 0.0, -2.005], [-6.015, 1.418, -2.005], [0.0, 0.0, -2.005], [-2.005, 1.418, -2.005], [-6.015, 2.835, 0.0], [-8.019, 4.253, 0.0], [-2.005, 2.835, 0.0], [-4.01, 4.253, 0.0], [-10.024, 2.835, 0.0], [-12.029, 4.253, 0.0], [-4.01, 0.0, 2.005], [-6.015, 1.418, 2.005], [0.0, 0.0, 2.005], [-2.005, 1.418, 2.005], [-8.019, 0.0, 2.005], [-10.024, 1.418, 2.005], [-2.005, 2.835, 4.01], [-4.01, 4.253, 4.01], [-10.024, 2.835, 4.01], [-12.029, 4.253, 4.01], [-6.015, 2.835, 4.01], [-8.019, 4.253, 4.01], [0.0, 0.0, 6.015], [-2.005, 1.418, 6.015], [-8.019, 0.0, 6.015], [-10.024, 1.418, 6.015], [-4.01, 0.0, 6.015], [-6.015, 1.418, 6.015], [-12.031, 4.231, 7.982], [-4.019, 4.247, 8.004], [-8.016, 4.247, 8.006], [-10.02, 2.828, 8.041], [-2.014, 2.828, 8.04], [-6.018, 2.823, 8.055], [-12.032, 5.681, 9.942], [-4.017, 5.682, 9.988], [-8.019, 5.679, 9.993], [-2.013, 1.415, 10.058], [-10.022, 1.415, 10.061], [-6.019, 1.435, 10.12], [-0.004, 4.232, 11.874], [-4.033, 4.156, 11.923], [-8.012, 4.153, 11.933], [-10.135, 2.634, 12.242], [-1.908, 2.641, 12.236], [-6.022, 2.495, 12.441], [-6.024, 5.196, 13.414], [-3.359, 5.363, 13.948], [-8.68, 5.361, 13.963], [-0.001, 5.522, 13.951], [-1.78, 1.561, 14.49], [-10.259, 1.565, 14.503], [-4.693, 1.649, 14.704], [-7.353, 1.65, 14.72], [-0.002, 3.327, 15.291], [-6.02, 3.681, 15.41], [-3.073, 3.433, 15.461], [-8.966, 3.437, 15.484], [-10.53, 0.662, 16.86], [-1.51, 0.652, 16.843], [-4.475, 0.73, 17.023], [-7.58, 0.74, 17.039], [-9.052, 4.451, 17.758], [0.002, 4.423, 17.647], [-2.99, 4.451, 17.727], [-6.033, 4.561, 17.732], [-7.507, 2.661, 18.615], [-10.543, 2.551, 18.533], [-1.49, 2.552, 18.499], [-4.542, 2.665, 18.585], [-9.06, 5.408, 20.08], [0.006, 5.395, 20.0], [-2.987, 5.431, 20.03], [-6.042, 5.448, 20.063], [-7.57, 1.643, 20.892], [-10.547, 1.641, 20.887], [-1.466, 1.63, 20.841], [-4.507, 1.64, 20.848], [-9.054, 3.53, 21.744], [0.002, 3.543, 21.707], [-2.971, 3.508, 21.642], [-6.044, 3.508, 21.66], [-7.553, 0.682, 23.197], [-10.539, 0.728, 23.238], [-1.491, 0.684, 23.162], [-4.513, 0.564, 23.093]]}, "structure_relaxed_in_r2scan": {"lattice_angstrom": [[0.0, 5.671, 0.0], [-12.029, 0.0, 0.0], [-0.514, -0.685, 39.739]], "species": ["Pt", "Pt", "Pt", "Pt", "Ge", "Ge", "Ge", "Ge", "Ge", "Ge", "Ge", "Ge", "Pt", "Pt", "Pt", "Pt", "As", "As", "As", "As", "As", "As", "Ga", "Ga", "Ga", "Ga", "Ga", "Ga", "As", "As", "As", "Ga", "As", "Ga", "As", "Ga", "As", "Ga", "As", "Ga", "As", "Ga", "As", "Ga", "As", "Ga", "As", "Ga", "As", "Ga", "As", "Ga", "As", "Ga", "As", "Ga", "As", "Ga", "As", "Ga", "As", "Ga", "As", "Ga", "As", "Ga", "As", "Ga", "As", "Ga", "As", "Ga", "As", "As", "As", "As", "Ga", "Ga", "Ga", "Ga", "Ga", "Ga", "As", "As", "As", "As", "As", "As", "Ga", "Ga", "Ga", "Pt", "Ge", "Ge", "Ge", "Pt", "Pt", "Pt", "Pt", "Ge", "Ge", "Ge", "Ge", "Ge", "Ge", "Ge", "Ge", "Pt", "Pt", "Pt", "Pt", "Ge", "Ge", "Ge", "Ge", "Ge", "Ge", "Ge", "Ge", "Pt", "Pt", "Pt", "Pt", "Ge", "Ge", "Ge", "Ge", "Ge", "Ge", "Ge", "Ge"], "cartesian_positions_angstrom": [[-2.467, 5.093, -15.758], [-5.529, 5.099, -15.758], [-11.516, 5.143, -15.686], [-8.518, 5.146, -15.68], [-3.998, 3.207, -15.106], [-0.984, 3.197, -14.894], [-7.014, 3.21, -14.879], [-10.019, 3.25, -14.816], [-2.593, 0.403, -13.466], [-5.407, 0.41, -13.462], [-11.548, 0.492, -13.381], [-8.491, 0.503, -13.374], [-3.994, 2.388, -12.862], [-1.169, 2.265, -12.596], [-6.826, 2.273, -12.585], [-10.026, 2.447, -12.444], [-4.003, 4.64, -12.017], [-11.822, 4.208, -11.869], [-8.22, 4.206, -11.869], [-1.896, 1.479, -10.167], [-6.125, 1.474, -10.164], [-10.026, 1.417, -10.071], [-4.007, 5.846, -9.926], [-11.991, 5.641, -9.851], [-8.062, 5.642, -9.849], [-6.024, 2.824, -8.082], [-1.997, 2.824, -8.083], [-10.026, 2.795, -8.048], [-4.011, 4.268, -8.038], [-12.018, 4.203, -7.93], [-8.032, 4.202, -7.93], [0.0, 0.0, -6.015], [-2.005, 1.418, -6.015], [-8.019, 0.0, -6.015], [-10.024, 1.418, -6.015], [-4.01, 0.0, -6.015], [-6.015, 1.418, -6.015], [-10.024, 2.835, -4.01], [0.0, 4.253, -4.01], [-6.015, 2.835, -4.01], [-8.019, 4.253, -4.01], [-2.005, 2.835, -4.01], [-4.01, 4.253, -4.01], [-8.019, 0.0, -2.005], [-10.024, 1.418, -2.005], [-4.01, 0.0, -2.005], [-6.015, 1.418, -2.005], [0.0, 0.0, -2.005], [-2.005, 1.418, -2.005], [-6.015, 2.835, 0.0], [-8.019, 4.253, 0.0], [-2.005, 2.835, 0.0], [-4.01, 4.253, 0.0], [-10.024, 2.835, 0.0], [-12.029, 4.253, 0.0], [-4.01, 0.0, 2.005], [-6.015, 1.418, 2.005], [0.0, 0.0, 2.005], [-2.005, 1.418, 2.005], [-8.019, 0.0, 2.005], [-10.024, 1.418, 2.005], [-2.005, 2.835, 4.01], [-4.01, 4.253, 4.01], [-10.024, 2.835, 4.01], [-12.029, 4.253, 4.01], [-6.015, 2.835, 4.01], [-8.019, 4.253, 4.01], [0.0, 0.0, 6.015], [-2.005, 1.418, 6.015], [-8.019, 0.0, 6.015], [-10.024, 1.418, 6.015], [-4.01, 0.0, 6.015], [-6.015, 1.418, 6.015], [-12.031, 4.246, 7.981], [-4.02, 4.264, 8.009], [-8.014, 4.265, 8.01], [-10.015, 2.845, 8.025], [-2.019, 2.846, 8.024], [-6.018, 2.847, 8.036], [-12.033, 5.727, 9.911], [-4.028, 5.711, 9.981], [-8.011, 5.71, 9.985], [-2.022, 1.444, 10.044], [-10.016, 1.445, 10.049], [-6.02, 1.473, 10.104], [-0.005, 4.207, 11.786], [-4.038, 4.205, 11.927], [-8.01, 4.203, 11.933], [-10.154, 2.607, 12.255], [-1.889, 2.611, 12.244], [-6.023, 2.505, 12.443], [-6.028, 5.158, 13.449], [-3.265, 5.329, 13.962], [-8.78, 5.326, 13.972], [-0.006, 5.398, 13.879], [-1.65, 1.522, 14.482], [-10.39, 1.525, 14.498], [-4.702, 1.564, 14.686], [-7.352, 1.567, 14.699], [-0.008, 3.383, 15.36], [-6.021, 3.619, 15.415], [-3.024, 3.371, 15.439], [-9.019, 3.375, 15.462], [-10.548, 0.637, 16.883], [-1.492, 0.629, 16.862], [-4.48, 0.682, 17.015], [-7.567, 0.69, 17.031], [-9.059, 4.408, 17.749], [-0.001, 4.395, 17.705], [-2.982, 4.408, 17.721], [-6.026, 4.501, 17.749], [-7.511, 2.608, 18.603], [-10.533, 2.502, 18.544], [-1.496, 2.5, 18.513], [-4.536, 2.608, 18.573], [-9.052, 5.37, 20.088], [0.008, 5.351, 20.047], [-2.986, 5.383, 20.047], [-6.032, 5.405, 20.092], [-7.571, 1.605, 20.885], [-10.551, 1.599, 20.9], [-1.465, 1.591, 20.86], [-4.486, 1.604, 20.853], [-9.052, 3.498, 21.726], [0.004, 3.508, 21.712], [-2.971, 3.486, 21.643], [-6.034, 3.464, 21.654], [-7.534, 0.665, 23.212], [-10.539, 0.685, 23.261], [-1.498, 0.657, 23.188], [-4.503, 0.574, 23.126]]}}, {"contact_face": "(001)", "contact_strains_percent": [-1.6, -3.3], "area_angstrom2": 68.2, "formula": "As45Ga45Ge36Pt18", "electron_barrier_eV": 0.94, "hole_barrier_eV": 0.29, "interface_energy_J_per_m2": 0.64, "k_mesh": [6, 2, 1], "largest_force_eV_per_angstrom": 0.088, "relaxation_settled": true, "thickest_mixed_layer_angstrom": 0.0, "contact_atoms": 54, "contact_atoms_over_3.6_angstrom_from_the_semiconductors": 34, "structure_from_the_learned_potential": {"lattice_angstrom": [[0.0, 5.671, 0.0], [-12.029, 0.0, 0.0], [3.987, -0.009, 44.343]], "species": ["Ge", "Ge", "Pt", "Pt", "Ge", "Ge", "Pt", "Ge", "Ge", "Ge", "Pt", "Ge", "Ge", "Ge", "Pt", "Pt", "Ge", "Ge", "As", "Ga", "Ga", "As", "As", "Ga", "Ga", "As", "Ga", "Ga", "As", "As", "As", "As", "As", "Ga", "Ga", "Ga", "Ga", "Ga", "Ga", "As", "As", "As", "Ga", "As", "Ga", "As", "Ga", "As", "Ga", "As", "Ga", "As", "Ga", "As", "Ga", "As", "Ga", "As", "Ga", "As", "Ga", "As", "Ga", "As", "Ga", "As", "Ga", "As", "Ga", "As", "Ga", "As", "Ga", "As", "Ga", "As", "Ga", "As", "Ga", "As", "Ga", "As", "Ga", "As", "As", "As", "As", "Ga", "Ga", "Ga", "Ga", "Ga", "Ga", "As", "As", "As", "As", "As", "Ga", "Ga", "As", "Ga", "Ga", "As", "As", "Ga", "Ga", "As", "Ge", "Pt", "Ge", "Pt", "Ge", "Ge", "Ge", "Pt", "Ge", "Ge", "Ge", "Pt", "Ge", "Ge", "Pt", "Pt", "Ge", "Ge", "Ge", "Ge", "Ge", "Ge", "Pt", "Pt", "Pt", "Pt", "Ge", "Ge", "Ge", "Ge", "Ge", "Ge", "Ge", "Ge", "Pt", "Pt"], "cartesian_positions_angstrom": [[-8.227, 2.494, -19.177], [-9.753, 4.435, -19.136], [-12.005, 3.484, -19.015], [-5.983, 3.446, -18.999], [-2.231, 2.452, -19.023], [-3.721, 4.46, -18.965], [-8.997, 0.637, -17.717], [-11.288, 1.633, -17.54], [-6.728, 5.267, -17.456], [-5.231, 1.616, -17.439], [-2.972, 0.638, -17.451], [-0.729, 5.284, -17.394], [-8.594, 2.342, -15.988], [-2.104, 2.576, -15.956], [-6.205, 3.36, -15.899], [-11.766, 3.585, -15.906], [-3.863, 4.379, -15.941], [-9.5, 4.764, -15.866], [-10.48, 1.879, -14.368], [-7.479, 5.107, -14.358], [-0.004, 5.448, -14.198], [-6.03, 1.527, -14.133], [-1.964, 1.338, -13.888], [-4.02, 5.734, -13.911], [-10.049, 2.878, -12.124], [-7.992, 4.23, -12.088], [-6.046, 2.762, -11.998], [-1.965, 2.878, -11.979], [-12.012, 4.325, -11.997], [-4.045, 4.216, -11.991], [-10.008, 1.438, -10.096], [-6.007, 1.375, -9.999], [-2.012, 1.433, -9.993], [-8.021, 5.658, -10.073], [0.004, 5.72, -10.005], [-3.999, 5.644, -10.003], [-10.014, 2.826, -8.049], [-6.024, 2.833, -8.022], [-1.999, 2.847, -8.003], [-8.025, 4.258, -8.039], [-12.017, 4.259, -8.023], [-4.011, 4.241, -7.996], [0.0, 0.0, -6.015], [-2.005, 1.418, -6.015], [-8.019, 0.0, -6.015], [-10.024, 1.418, -6.015], [-4.01, 0.0, -6.015], [-6.015, 1.418, -6.015], [-10.024, 2.835, -4.01], [0.0, 4.253, -4.01], [-6.015, 2.835, -4.01], [-8.019, 4.253, -4.01], [-2.005, 2.835, -4.01], [-4.01, 4.253, -4.01], [-8.019, 0.0, -2.005], [-10.024, 1.418, -2.005], [-4.01, 0.0, -2.005], [-6.015, 1.418, -2.005], [0.0, 0.0, -2.005], [-2.005, 1.418, -2.005], [-6.015, 2.835, 0.0], [-8.019, 4.253, 0.0], [-2.005, 2.835, 0.0], [-4.01, 4.253, 0.0], [-10.024, 2.835, 0.0], [-12.029, 4.253, 0.0], [-4.01, 0.0, 2.005], [-6.015, 1.418, 2.005], [0.0, 0.0, 2.005], [-2.005, 1.418, 2.005], [-8.019, 0.0, 2.005], [-10.024, 1.418, 2.005], [-2.005, 2.835, 4.01], [-4.01, 4.253, 4.01], [-10.024, 2.835, 4.01], [-12.029, 4.253, 4.01], [-6.015, 2.835, 4.01], [-8.019, 4.253, 4.01], [0.0, 0.0, 6.015], [-2.005, 1.418, 6.015], [-8.019, 0.0, 6.015], [-10.024, 1.418, 6.015], [-4.01, 0.0, 6.015], [-6.015, 1.418, 6.015], [-0.005, 4.241, 7.996], [-8.011, 4.259, 8.022], [-4.019, 4.257, 8.038], [-10.023, 2.846, 8.004], [-2.018, 2.832, 8.022], [-6.01, 2.826, 8.049], [-12.026, 5.642, 10.003], [-8.022, 5.718, 10.005], [-4.019, 5.658, 10.071], [-10.039, 1.43, 9.993], [-2.005, 1.374, 9.999], [-6.006, 1.437, 10.096], [-0.045, 4.215, 11.992], [-8.013, 4.325, 11.999], [-9.995, 2.878, 11.976], [-2.046, 2.762, 11.995], [-3.992, 4.23, 12.087], [-6.049, 2.878, 12.123], [-0.022, 5.734, 13.909], [-10.0, 1.34, 13.886], [-2.036, 1.522, 14.128], [-8.037, 5.454, 14.194], [-3.488, 5.104, 14.356], [-6.478, 1.879, 14.366], [-5.507, 4.76, 15.863], [-7.773, 3.579, 15.899], [-11.907, 4.377, 15.933], [-2.216, 3.344, 15.895], [-10.146, 2.574, 15.955], [-4.61, 2.347, 16.007], [-8.771, 5.276, 17.383], [-11.012, 0.63, 17.45], [-1.244, 1.605, 17.438], [-2.742, 5.257, 17.451], [-7.3, 1.624, 17.536], [-5.01, 0.629, 17.721], [-11.763, 4.453, 18.962], [-10.274, 2.447, 19.02], [-1.996, 3.437, 18.992], [-8.018, 3.477, 19.007], [-5.766, 4.426, 19.136], [-4.24, 2.487, 19.181], [-8.77, 5.274, 20.583], [-2.712, 5.273, 20.594], [-7.293, 1.625, 20.609], [-1.243, 1.63, 20.584], [-5.002, 0.616, 20.669], [-11.024, 0.61, 20.543], [-8.04, 3.446, 22.168], [-1.963, 3.458, 22.168], [-5.777, 4.417, 22.171], [-11.734, 4.478, 22.168], [-10.304, 2.412, 22.17], [-4.227, 2.487, 22.173], [-8.771, 5.273, 23.749], [-2.712, 5.273, 23.738], [-7.294, 1.624, 23.727], [-1.243, 1.631, 23.754], [-5.002, 0.615, 23.674], [-11.025, 0.608, 23.795]]}, "structure_relaxed_in_r2scan": {"lattice_angstrom": [[0.0, 5.671, 0.0], [-12.029, 0.0, 0.0], [3.978, -0.003, 44.155]], "species": ["Ge", "Ge", "Pt", "Pt", "Ge", "Ge", "Pt", "Ge", "Ge", "Ge", "Pt", "Ge", "Ge", "Ge", "Pt", "Pt", "Ge", "Ge", "As", "Ga", "Ga", "As", "As", "Ga", "Ga", "As", "Ga", "Ga", "As", "As", "As", "As", "As", "Ga", "Ga", "Ga", "Ga", "Ga", "Ga", "As", "As", "As", "Ga", "As", "Ga", "As", "Ga", "As", "Ga", "As", "Ga", "As", "Ga", "As", "Ga", "As", "Ga", "As", "Ga", "As", "Ga", "As", "Ga", "As", "Ga", "As", "Ga", "As", "Ga", "As", "Ga", "As", "Ga", "As", "Ga", "As", "Ga", "As", "Ga", "As", "Ga", "As", "Ga", "As", "As", "As", "As", "Ga", "Ga", "Ga", "Ga", "Ga", "Ga", "As", "As", "As", "As", "As", "Ga", "Ga", "As", "Ga", "Ga", "As", "As", "Ga", "Ga", "As", "Ge", "Pt", "Ge", "Pt", "Ge", "Ge", "Ge", "Pt", "Ge", "Ge", "Ge", "Pt", "Ge", "Ge", "Pt", "Pt", "Ge", "Ge", "Ge", "Ge", "Ge", "Ge", "Pt", "Pt", "Pt", "Pt", "Ge", "Ge", "Ge", "Ge", "Ge", "Ge", "Ge", "Ge", "Pt", "Pt"], "cartesian_positions_angstrom": [[-8.22, 2.502, -19.106], [-9.734, 4.397, -19.063], [-12.009, 3.474, -18.931], [-5.953, 3.419, -18.97], [-2.241, 2.444, -18.962], [-3.692, 4.441, -18.907], [-8.992, 0.624, -17.729], [-11.272, 1.594, -17.51], [-6.728, 5.28, -17.437], [-5.233, 1.593, -17.392], [-2.966, 0.635, -17.424], [-0.718, 5.313, -17.331], [-8.646, 2.329, -15.958], [-2.106, 2.582, -15.928], [-6.21, 3.385, -15.915], [-11.748, 3.549, -15.926], [-3.857, 4.354, -15.932], [-9.469, 4.802, -15.812], [-10.521, 1.872, -14.342], [-7.457, 5.106, -14.327], [-0.004, 5.439, -14.207], [-6.068, 1.541, -14.129], [-1.977, 1.309, -13.862], [-4.063, 5.748, -13.934], [-10.055, 2.886, -12.104], [-7.998, 4.242, -12.061], [-6.053, 2.779, -11.986], [-1.968, 2.884, -11.988], [-12.017, 4.33, -11.995], [-4.051, 4.22, -12.006], [-10.013, 1.442, -10.088], [-6.007, 1.377, -10.0], [-2.017, 1.439, -9.999], [-8.024, 5.668, -10.057], [0.0, 5.725, -10.003], [-4.0, 5.646, -10.01], [-10.019, 2.831, -8.043], [-6.023, 2.836, -8.02], [-2.004, 2.847, -8.002], [-8.026, 4.26, -8.035], [-12.022, 4.261, -8.024], [-4.011, 4.246, -8.002], [0.0, 0.0, -6.015], [-2.005, 1.418, -6.015], [-8.019, 0.0, -6.015], [-10.024, 1.418, -6.015], [-4.01, 0.0, -6.015], [-6.015, 1.418, -6.015], [-10.024, 2.835, -4.01], [0.0, 4.253, -4.01], [-6.015, 2.835, -4.01], [-8.019, 4.253, -4.01], [-2.005, 2.835, -4.01], [-4.01, 4.253, -4.01], [-8.019, 0.0, -2.005], [-10.024, 1.418, -2.005], [-4.01, 0.0, -2.005], [-6.015, 1.418, -2.005], [0.0, 0.0, -2.005], [-2.005, 1.418, -2.005], [-6.015, 2.835, 0.0], [-8.019, 4.253, 0.0], [-2.005, 2.835, 0.0], [-4.01, 4.253, 0.0], [-10.024, 2.835, 0.0], [-12.029, 4.253, 0.0], [-4.01, 0.0, 2.005], [-6.015, 1.418, 2.005], [0.0, 0.0, 2.005], [-2.005, 1.418, 2.005], [-8.019, 0.0, 2.005], [-10.024, 1.418, 2.005], [-2.005, 2.835, 4.01], [-4.01, 4.253, 4.01], [-10.024, 2.835, 4.01], [-12.029, 4.253, 4.01], [-6.015, 2.835, 4.01], [-8.019, 4.253, 4.01], [0.0, 0.0, 6.015], [-2.005, 1.418, 6.015], [-8.019, 0.0, 6.015], [-10.024, 1.418, 6.015], [-4.01, 0.0, 6.015], [-6.015, 1.418, 6.015], [-0.006, 4.246, 8.005], [-8.017, 4.26, 8.027], [-4.02, 4.259, 8.038], [-10.027, 2.844, 8.007], [-2.018, 2.834, 8.024], [-6.013, 2.83, 8.047], [-12.027, 5.643, 10.018], [-8.025, 5.721, 10.01], [-4.021, 5.666, 10.064], [-10.043, 1.436, 10.006], [-2.004, 1.376, 10.007], [-6.011, 1.44, 10.095], [-0.051, 4.218, 12.017], [-8.017, 4.327, 12.006], [-9.998, 2.879, 11.999], [-2.052, 2.776, 11.998], [-3.998, 4.24, 12.072], [-6.055, 2.881, 12.116], [-0.068, 5.744, 13.95], [-10.011, 1.306, 13.878], [-2.074, 1.537, 14.144], [-8.038, 5.435, 14.221], [-3.466, 5.105, 14.341], [-6.526, 1.869, 14.358], [-5.478, 4.803, 15.832], [-7.758, 3.546, 15.941], [-11.902, 4.347, 15.951], [-2.226, 3.379, 15.935], [-10.145, 2.578, 15.947], [-4.661, 2.326, 15.986], [-8.76, 5.305, 17.352], [-11.01, 0.63, 17.443], [-1.248, 1.589, 17.42], [-2.742, 5.272, 17.463], [-7.288, 1.592, 17.534], [-5.007, 0.619, 17.756], [-11.735, 4.441, 18.936], [-10.29, 2.434, 18.99], [-1.968, 3.413, 19.001], [-8.028, 3.469, 18.957], [-5.752, 4.394, 19.093], [-4.238, 2.496, 19.138], [-8.734, 5.279, 20.55], [-2.702, 5.288, 20.545], [-7.308, 1.619, 20.565], [-1.25, 1.592, 20.568], [-5.001, 0.612, 20.641], [-11.008, 0.602, 20.58], [-8.021, 3.445, 22.11], [-1.969, 3.439, 22.1], [-5.756, 4.39, 22.097], [-11.735, 4.415, 22.098], [-10.282, 2.463, 22.099], [-4.244, 2.508, 22.096], [-8.742, 5.288, 23.648], [-2.706, 5.292, 23.648], [-7.304, 1.61, 23.632], [-1.252, 1.59, 23.627], [-5.001, 0.612, 23.548], [-11.013, 0.602, 23.614]]}}], "notes_on_the_results": {"notes": ["in cell 1 the two interfaces together are rich in the semiconductor's anions, as the search could choose among a face's endings and add atoms; a real contact with fewer to draw on could have another barrier", "at hole barriers under 0.05 eV the Fermi level is inside r²SCAN's own valence band, whose holes may hold the barrier up", "the search could add or remove atoms at the chemical potentials given, as if from a reservoir, and the interface energy includes what that gained; had the two crystals been their only source, with pure elements left over, the same cells would give 0.83 J/m², or less if those elements reacted in turn", "the calculated gap is 0.2 to 0.4 eV narrower than the measured one"]}, "run_times": ["structure search with the learned potential PET-MAD, 5 runs (94 to 154 atoms): 396 to 728 s each on 16 vCPUs (AMD EPYC, Intel Xeon).", "r²SCAN relaxation in our DFT code, 2 runs (131 to 144 atoms): 196 to 210 s each on 16 vCPUs (AMD EPYC).", "r²SCAN single point in our DFT code (131 atoms): 766 s on 16 vCPUs (AMD EPYC).", "r²SCAN single point in our DFT code (144 atoms): 182 s on 60 vCPUs (AMD EPYC)."]}